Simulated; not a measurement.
{"film": "amorphous In–Ga–Zn oxide (In:Ga:Zn = 5:1:6)", "defect": "one added O", "series": "Added O atoms in amorphous In–Ga–Zn oxide (In:Ga:Zn = 5:1:6), from site to site", "method": "Plane-wave PAW DFT in our DFT code, at the one k-point (¼, ¼, ¼) and at the film's own fixed lattice. r²SCAN found the structures, with the middle of a smooth cutoff at 330 eV in the searches and then at 540 eV. HSE06, DD-PBE0 and HISS are single points at those structures, at 510 eV. DD-PBE0 has 1/ε∞ = 0.256 of exact exchange, by the film's calculated ε∞, and HISS is a double range-separated hybrid. An even number of electrons was relaxed without spin, and then tested for a lower magnetic state in r²SCAN, but in the hybrids only at a peroxide's saddles with a narrow gap. \"HSE06, relaxed\" is no single point, but has each structure converged again in HSE06. At each charge DFT relaxed starting structures about the site. Where a first round of those gave a form of the wanted sort, with an even number of electrons, a learned potential proposed more. The lowest form of that sort was taken, which needn't be the lowest in the cell. Where hops were searched, it then settled, step by step, into any lower minimum that it reaches with its charge kept, either over less than 0.2 eV or, if that minimum is no hop away, by a way no higher than its lowest hop. The film wasn't annealed about it. At −2 the added O is an oxide ion like the rest, and is taken to be the one that is left over when all O are matched to the perfect film's sites by the least movement. At 0 two O are bonded, as a peroxide. The first starts lay within about 3.5 Å of the chosen O, and were followed wherever they relaxed to. The charge −1, which has one hole within 4.2 Å of the added O, was searched from their forms. A single hole counts as trapped if two atoms have at least 0.45 of its spin in r²SCAN, by Hirshfeld's moments. r²SCAN tends to spread a hole, and to distort the film too little about it. It may find none where a hybrid would, and the hybrids' single points may bind one too weakly. That, or a missed form, would make the correlation energy U too low. So a hole was also relaxed in HSE06 directly, with the metals pushed back from one O near the defect, and the spin set there. It began from r²SCAN's lowest minimum, or from the form with no hole, and r²SCAN's starts may include its result. In \"HSE06, relaxed\", levels and comparisons between sites take the lower of the two forms, unless that hole went over 4.2 Å away. Where it's over 0.1 eV the lower, those comparisons leave out the other methods' values that involve this charge, as a film's means always do. They leave out those values in every method where HSE06's hole didn't stay at the defect, and r²SCAN's lies over 0.2 eV above one that spread or went elsewhere. A formation energy has the Fermi level at the same method's conduction edge, counts O from ½O₂ at rest, and has Kumagai and Oba's correction for a charge's images. A level (q/q′) is the Fermi level at which those charges' lowest forms tie. Unless they say otherwise, levels are counted from the same method's conduction edge in the perfect cell, with its atoms at rest, so a positive one is in the band. The valence edge is that cell's highest filled level, and a level under it means that the holes would rather be in the band. Two charges' forms may lie at different places, and what is calculated from both then includes the energy of that move. The edges are from a 2×2×2 mesh through Γ. Electrons that spread over more than a quarter of the atoms are the band's, and give no value. Atoms' charges and spins, lengths and harmonic wavenumbers are r²SCAN's, the last with all but the defect's own atoms held. A free energy adds the ideal gases, those atoms' modes and an O₂'s spin states, less the chosen O's three modes for each O of the film that those atoms include or replace, and no other change in the film's vibrations or edges. To see whether the glass itself had relaxed, each of r²SCAN's forms was undone and relaxed, which can miss a gain. A form one hop away wasn't, and may include one. It's the end of a hop that was recorded, and others may end lower. In, Ga and Zn count as bonded to O, F or N within 2.65, 2.35 and 2.5 Å, and to Cl within 0.35 more. Two anions are bonded within 2.1 Å, or 2.3 with Cl. A metal's count of O leaves out an added O₂. Its bond to O is broken or made if it passes that length by 0.15 Å on both sides. Coordinates are in Å from the middle of the defect's anions, or from the O that has most of a lone hole, as are a form's distances to the chosen site and to other forms. The film's change leaves out any atom that is added or taken out, with its bonds.", "film's_making": "The film is modelled by 7 cubic, periodic and stoichiometric cells of 162 atoms, with no surface and no hydrogen of their own. A learned potential cooled each from a melt, at 10 K/ps from 1,900 to 700 K, at no pressure. 1 more of this film's cells was dropped for beginning to crystallise. r²SCAN relaxed the cells to zero pressure, though a cube keeps a shear stress of about 1 GPa, and aged them: it put a vacancy (neutral, and +2) or a proton at each O, or a hydride beside each metal atom, relaxed, undid that and relaxed again, and kept any form that was over 0.04 eV lower with no O–O or metal–metal bond. A wider search can still find lower ones. A sputtered or ALD film isn't made so, and its structure may differ.", "known_errors": "At 30 sites of ten such defects in three compositions, r²SCAN's search was repeated with up to twice the starts and other random shakes. Of their 55 forms, 51 kept their energy within 0.05 eV. The other four differed by 0.3 to 0.5 eV (20 to 35% of r²SCAN's mean gap), two each way, so a search can miss a lower form. In cells four times as large, relaxed again in r²SCAN at the lower cutoff and with no new search, 55 formation energies moved by 0.13 eV, and 39 levels by 0.12 (root mean squares; both about 9% of that gap). Those of charged added O, of two holes and of two trapped electrons moved by up to 0.5. At the same structures, 16 r²SCAN levels differed in VASP by 0.04 eV, and 47 formation energies by 0.08 (root mean squares; 3 and 6% of that gap). From each method's conduction edge, 27 two-electron levels of added O, and of N, F or Cl in an O's place, lay on average 0.60 eV higher in r²SCAN than in the RPA with G₀W₀'s edge, and 0.42 higher in HSE06 (20 and 14% of G₀W₀'s gap). DD-PBE0's and HISS's differed from the RPA's by 2 and 4% of it (root mean squares).", "lab_check": "No energy or level of this defect in an amorphous film was compared with a measurement, so those and their trends with composition are unchecked. We found no sound measured energy of a peroxide of In, Ga or Zn. In crystals, the enthalpies of making Li₂O₂, SrO₂ and BaO₂ from their metals' oxides and O₂ were compared with measured ones, at 298 K and with r²SCAN's harmonic modes. HSE06's were too high by 0.29 eV for each added O (a root mean square; 49% of their size), which misses our bar of 0.2 eV, DD-PBE0's by 49%, HISS's by 41% and r²SCAN's by 27%. HSE06's changes between metals were off by 17% of the measured changes, within our bar of 50%. HSE06's gap of amorphous InGaZnO₄ is 21% under measured ones, and DD-PBE0's and HISS's are 8 to 9% over.", "cell": {"atoms": "In30 Ga6 Zn36 O90", "side_Å": 12.78, "film's_density_g/cm³": 6.14}, "site": "cell 3, site 73, an O that was chosen at random, apart from its cell's others", "cell's_gap_eV": {"r²SCAN": 0.97, "HSE06": 2.08, "DD-PBE0": 2.82, "HISS": 2.95, "HSE06, relaxed": 2.13}, "calculated_static_permittivity_in_the_correction": 13.6, "charges": [{"charge": "0", "starting_structures": "42", "it_is": "a peroxide ion", "bonds": ["O–O at 1.501 Å"], "its_anions": [{"atom": "O", "its_metals_(and_how_many_O_each_has)": "Ga at 1.88 Å (4 O), Zn at 1.98 Å (4 O)", "Bader_charge_e": -0.72}, {"atom": "O", "its_metals_(and_how_many_O_each_has)": "Zn at 1.98 Å (4 O), Zn at 2.01 Å (4 O)", "Bader_charge_e": -0.7}], "from_the_chosen_site_Å": 0.11, "film's_change": {"furthest_move": "O by 0.71 Å", "move_over_0.5_Å": "1 O", "bonds_broken": "2 Zn–O"}, "atoms_within_3.5_Å_xyz": "O 0.11 0.29 -0.68; O -0.11 -0.29 0.68; Ga 1.74 -0.64 -0.89; Zn -0.73 -2.12 0.13; Zn 0.14 2.26 -0.52; Zn -1.23 0.77 1.93; O 1.00 -2.33 -0.81; O -1.19 2.38 0.84; O 2.83 -0.05 0.53; O -2.20 -1.70 -1.11; O 1.96 2.70 -0.35; O -0.36 -0.54 -3.39", "its_own_atoms'_wavenumbers_cm⁻¹": [845, 591, 490, 344, 285, 182], "formation_energy_eV": {"r²SCAN": 0.47, "HSE06": 0.62, "DD-PBE0": 0.61, "HISS": 0.48, "HSE06, relaxed": 0.61}, "to_add_for_a_free_energy_eV": {"against": "0.2 bar of O₂"}}, {"charge": "−1", "starting_structures": "10, of which 8 spread the hole over many atoms", "its_anions": [{"atom": "O", "its_metals_(and_how_many_O_each_has)": "Zn at 2.07 Å (5 O), In at 2.15 Å (5 O), In at 2.19 Å (6 O)", "Bader_charge_e": -0.91, "spin": 0.61}], "atoms_with_at_least_0.1_of_the_hole's_spin": [{"atom": "O", "its_metals_(and_how_many_O_each_has)": "Zn at 2.07 Å (5 O), In at 2.15 Å (5 O), In at 2.19 Å (6 O)", "Bader_charge_e": -0.91, "spin": 0.61, "is_the_defect's_own_atom": true}, {"atom": "O", "its_metals_(and_how_many_O_each_has)": "Ga at 1.89 Å (4 O), Zn at 2.10 Å (5 O), Zn at 2.12 Å (4 O), Zn at 2.20 Å (4 O)", "Bader_charge_e": -1.16, "spin": 0.27, "from_the_first_Å": 2.41, "is_the_defect's_own_atom": false}], "from_the_chosen_site_Å": 2.34, "film's_change": {"furthest_move": "O by 0.98 Å", "move_over_0.5_Å": "2 O", "bonds_broken": "2 In–O", "bonds_made": "2 In–O and 1 Zn–O"}, "atoms_within_3.5_Å_xyz": "O 0.00 0.00 0.00; Zn 1.55 1.07 0.88; In 0.74 0.07 -2.02; In -1.74 -1.05 0.80; O 1.61 -0.92 1.55; O 1.21 2.01 -1.06; O -0.59 -2.76 0.26; O 0.44 1.45 2.41; O -2.36 -0.89 -1.35; O 1.50 -1.88 -1.93; O -2.96 0.72 0.81; O -1.47 -0.43 2.90; Zn 0.50 -0.24 3.31; In -1.87 1.70 2.27; Zn 0.90 -2.92 1.49; Zn -0.10 -3.01 -1.63", "formation_energy_eV": {"r²SCAN": 0.11, "HSE06": 0.43, "DD-PBE0": 0.1, "HISS": 0.03, "HSE06, relaxed": 0.36}, "of_which_the_images'_correction_in_r²SCAN_eV": 0.09, "the_hole_as_it_relaxed_in_HSE06_directly,_with_that_method's_lengths_and_spins": {"its_anions": [{"atom": "O", "its_metals_(and_how_many_O_each_has)": "Zn at 2.07 Å (5 O), In at 2.19 Å (5 O), In at 2.28 Å (6 O)", "spin": 0.83}], "atoms_with_at_least_0.1_of_the_hole's_spin": [{"atom": "O", "its_metals_(and_how_many_O_each_has)": "Zn at 2.07 Å (5 O), In at 2.19 Å (5 O), In at 2.28 Å (6 O)", "spin": 0.83, "is_the_defect's_own_atom": true}], "from_the_chosen_site_Å": 2.44, "from_the_other_charges'_forms_Å": {"0": 2.5, "−2": 0.4}, "film's_change": {"furthest_move": "O by 1.02 Å", "move_over_0.5_Å": "3 O", "bonds_broken": "2 In–O and 2 Zn–O", "bonds_made": "4 In–O and 1 Zn–O"}, "formation_energy_eV": {"HSE06, relaxed": 0.43}}}, {"charge": "−2", "starting_structures": "39", "it_is": "an oxide ion", "its_anions": [{"atom": "O", "its_metals_(and_how_many_O_each_has)": "Zn at 1.93 Å (4 O), In at 2.09 Å (5 O), In at 2.18 Å (6 O)", "Bader_charge_e": -1.28}], "from_the_chosen_site_Å": 2.72, "film's_change": {"furthest_move": "O by 1.15 Å", "move_over_0.5_Å": "4 O", "bonds_broken": "3 In–O and 4 Zn–O", "bonds_made": "4 In–O and 1 Zn–O"}, "atoms_within_3.5_Å_xyz": "O 0.00 0.00 0.00; Zn 1.52 0.46 1.09; In 0.84 -0.24 -1.90; In -1.51 -1.32 0.85; O 1.25 1.87 -1.69; O -2.26 -1.27 -1.21; O 0.57 1.00 2.69; O 1.83 -1.37 1.94; O -2.90 0.33 1.01; In -0.24 2.98 -0.86; O -0.40 -3.07 0.42; In -1.71 1.28 2.43; O 1.57 -2.21 -1.77; O -0.93 2.90 1.26; O -1.90 2.17 -1.73; O -1.31 -0.86 3.03", "its_own_atoms'_wavenumbers_cm⁻¹": [512, 502, 260], "formation_energy_eV": {"r²SCAN": -0.64, "HSE06": -0.69, "DD-PBE0": -1.35, "HISS": -1.63, "HSE06, relaxed": -0.75}, "of_which_the_images'_correction_in_r²SCAN_eV": 0.41, "to_add_for_a_free_energy_eV": {"against": "0.2 bar of O₂", "100 °C": 0.38}}], "between_the_charges'_forms_in_r²SCAN_Å": {"0 and −1": 2.4, "0 and −2": 2.8, "−1 and −2": 0.5}, "levels_from_the_conduction_edge_eV": {"(0/−2)": {"r²SCAN": -0.55, "HSE06": -0.65, "DD-PBE0": -0.98, "HISS": -1.05, "HSE06, relaxed": -0.68}, "(0/−1)": {"r²SCAN": -0.36, "HSE06": -0.19, "DD-PBE0": -0.51, "HISS": -0.45, "HSE06, relaxed": -0.25}, "(−1/−2)": {"r²SCAN": -0.74, "HSE06": -1.12, "DD-PBE0": -1.45, "HISS": -1.65, "HSE06, relaxed": -1.11}}, "those_levels_over_the_valence_edge_eV": {"(0/−2)": {"r²SCAN": 0.42, "HSE06": 1.42, "DD-PBE0": 1.84, "HISS": 1.89, "HSE06, relaxed": 1.45}, "(0/−1)": {"r²SCAN": 0.61, "HSE06": 1.89, "DD-PBE0": 2.31, "HISS": 2.49, "HSE06, relaxed": 1.88}, "(−1/−2)": {"r²SCAN": 0.23, "HSE06": 0.96, "DD-PBE0": 1.37, "HISS": 1.3, "HSE06, relaxed": 1.02}}, "correlation_energy_U,_the_second_electron's_level_less_the_first's_eV": {"r²SCAN": -0.38, "HSE06": -0.93, "DD-PBE0": -0.94, "HISS": -1.2, "HSE06, relaxed": -0.86}, "stablest_of_these_charges_at_the_conduction_edge,_before_any_hop": {"r²SCAN": "−2", "HSE06": "−2", "DD-PBE0": "−2", "HISS": "−2", "HSE06, relaxed": "−2"}, "those_methods_agree_on_it": true, "notes": ["At charge −1, the film doesn't go back once the defect is undone, but in r²SCAN stays 0.10 eV over where it began.", "At charge −2, the film doesn't go back once the defect is undone, but in r²SCAN stays 0.10 eV over where it began."], "note_on_the_runs": "A run of rough relaxations has up to four, with the time of all and the steps of the longest.", "run_times": ["rough r²SCAN relaxations of a search, in our DFT code, 38 runs (162 to 163 atoms): 143 to 1,596 s each on 4 vCPUs (AMD EPYC, Intel Xeon).", "relaxations with a learned potential, and not DFT, 2 runs (163 atoms): 7 s each on one shared H100.", "r²SCAN relaxation and single point, in our DFT code, 7 runs (162 to 163 atoms): 142 to 887 s each on 8 vCPUs (AMD EPYC, Intel Xeon).", "single points in HSE06, DD-PBE0, HISS, with the search for lower states, in our DFT code, 4 runs (163 atoms): 39 to 181 s each on one H100.", "HSE06 relaxation and single point, in our DFT code, 5 runs (163 atoms): 33 to 70 s each on one H100.", "r²SCAN force constants by finite differences, in our DFT code, 3 runs (162 to 163 atoms): 215 to 438 s each on 8 vCPUs (AMD EPYC).", "the molecule O₂ in each method, in our DFT code (2 atoms): 66 s on one H200.", "rough r²SCAN relaxations of a search, in our DFT code (162 atoms): 49 s on 8 vCPUs (AMD EPYC).", "r²SCAN relaxation and single point, in our DFT code (162 atoms): 16 s on one H200.", "single points in HSE06, DD-PBE0, HISS, with the search for lower states, in our DFT code (162 atoms): 36 s on one H200.", "HSE06 relaxation and single point, in our DFT code (162 atoms): 24 s on one H200.", "single points in r²SCAN, HSE06, DD-PBE0, HISS, with the search for lower states, in our DFT code (162 atoms): 139 s on one H200.", "single points in HSE06, with the search for lower states, in our DFT code (162 atoms): 37 s on one H200."]}